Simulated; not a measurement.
{"formula": "Y3Mn2Ga9", "space_group": "Immm", "property": "altermagnetism and spin splitting", "method": {"name": "r²SCAN", "program": "dft", "known_error": "Its classing of a given order agreed with a second analysis for all 137 antiferromagnets in our tests, so it is as sure as the calculated order and structure."}, "notes": ["The remaining notes are on the crystal's structure and ground state.", "r²SCAN can give a metal moments that are too large, or that the real one lacks, and can choose the wrong order."], "structure": {"cell": {"a": 4.189, "b": 9.411, "c": 12.812}, "sites": [["Y", "2a", 0, 0, 0], ["Y", "4i", 0, 0, 0.2985], ["Mn", "4h", 0, 0.1812, 0.5], ["Ga", "2d", 0.5, 0, 0.5], ["Ga", "8l", 0, 0.2835, 0.1354], ["Ga", "8l", 0, 0.3639, 0.3456]], "relaxed_in": "r²SCAN", "starting_structure": "a calculated one from the Alexandria database"}, "values": {"is_altermagnet": false, "largest_spin_moment_within_a_sphere_μB": 3.49}, "ground_state": {"method": "r²SCAN", "program": "dft", "energy_above_hull_meV_per_atom": 23, "magnetic_order": "antiferromagnetic"}, "notes_on_the_results": {"notes": ["In the calculated order, spins are parallel out to 6.00 Å, and opposed in all of the Mn–Mn pairs at 6.86 Å and in none at 7.32 Å. The real crystal's pattern can be another.", "It isn't an altermagnet, since a translation takes one spin's atoms to the other's, which makes the two spins' bands the same at every k-point. None of the orders that were searched is one."]}}